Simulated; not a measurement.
{"formula": "Sr2CuO2Br", "space_group": "R-3m", "property": "self-trapping of a carrier as a small polaron", "of": {"carrier": "electron"}, "method": {"name": "r²SCAN supercell at one k-point, searched from several distortions in PBEsol, with the carrier's self-interaction avoided by taking its energy from an orbital of the distorted, neutral cell and its forces from a run with a twentieth of it, and corrected for the cell's size", "program": "VASP 6.6.1, with our DFT code for the permittivities, and pydefect 0.10.1 for the correction", "known_error": "In 34 cases in oxides and halides, of which only three were free holes, it agreed with measurement on whether a carrier traps itself."}, "notes": ["The remaining notes are on the crystal's structure and ground state.", "r²SCAN puts Cu's and Ag's filled d levels too high, so such a compound's gap is typically 0.8 to 1.5 eV too narrow, and can close."], "caution": "Some of these results are doubtful; see the notes after them.", "values": {"trapping_energy_eV": null}, "structure": {"cell": {"a": 4.043, "c": 28.322}, "sites": [["Sr", "6c", 0, 0, 0.2475], ["Cu", "3a", 0, 0, 0], ["O", "6c", 0, 0, 0.0633], ["Br", "3b", 0, 0, 0.5]], "relaxed_in": "r²SCAN", "starting_structure": "a measured one from the Crystallography Open Database"}, "ground_state": {"method": "r²SCAN", "program": "our DFT code", "energy_above_hull_meV_per_atom": 0, "magnetic_order": "none"}, "notes_on_the_results": {"notes": ["The supercell has 48 atoms, and its images lie 10.7 Å apart. In that cell, at one mean-value k-point, away from Γ, VASP relaxed three starting distortions with PBEsol, and then with r²SCAN the two lowest that stayed localised. In r²SCAN, at that k-point, the undistorted cell's lowest empty orbital is 41% on Cu, 34% on O and 26% on Sr, counting only what lies within spheres about the atoms, which would miss much of it if it is s-like. The electron's level is the energy of the lowest empty orbital of the distorted, neutral cell.", "The numbers below aren't settled, and the electron may not be trapped at all, since it is spread over many atoms, and bound only by the correction for the cell's size.", "The electron traps itself, and gains 0.18 eV over a free one at the conduction-band bottom. Its level lies 0.91 eV below that edge, and the distortion costs 0.73 eV of that. But little of this electron lies on any one atom. Beside defects, such electrons came out up to 1 eV deeper than in HSE06, so it may really be free. In this small cell the electron is on the verge of spreading out, so these numbers are for the lowest-energy structure in which it stayed localised. The true polaron may be a little wider, with a slightly different energy, and its level's depth is less certain than usual.", "20% of its orbital is on one Cu, with 19% on another Cu and 13% in all on two O, up to 4.5 Å away. The first Cu's 2 bonds to O, of 1.80 Å, lengthen by 0.05 Å. The angle between those two bonds closes from 180° to 170°. Farther out, two Sr at 3.38 Å move most, by 0.20 Å inwards.", "These energies already include pydefect's correction for the cell's small size, mostly for the ions' polarisation beyond it. It lowers the electron's energy by 0.28 eV and deepens its level by 0.54 eV, but those parts depend on the supercell, and only the totals belong to the crystal. The correction uses a high-frequency permittivity of 3.4 to 3.7 by axis, and a static permittivity of 7.4.", "Other starting structures left the electron on and around one Cu (one with 2 O neighbours) but with another distortion, 0.00 eV higher (too little to tell which is truly lower). Starting from a distortion around Sr didn't leave the electron there in PBEsol.", "Hopping barrier: 0.00 eV, too small to resolve, since the electron's energy is about as low at a hop's midpoint as at its ends. Four kinds of hop between equivalent sites were calculated. On the easiest route across the crystal, the hardest hop moves the centre of the pair 3.50 Å, as one Cu stays and takes a new partner. Tunnelling is left out. In our one comparison with a measured barrier for an electron, in LiNbO₃, this method's was 0.26 eV too low."]}, "run_times": {"this_property": ["Our DFT code, r²SCAN single point (6 atoms, 100 k-points): 4 s on 4 vCPUs (AMD EPYC).", "Our DFT code, r²SCAN DFPT Γ-point phonons, permittivity and Born charges with their ground state (6 atoms, 121 k-points, further k-points of its own for the field's response): 15 s on 16 vCPUs (AMD EPYC).", "pydefect, finite-size charge corrections, 12 runs: 2 to 4 s each on 4 vCPUs (AMD EPYC), summing to 37 s."]}}